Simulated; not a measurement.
{"formula": "K3NbO(HF2)F5", "space_group": "C2/c", "property": "band gap under pressure", "method": {"name": "r²SCAN, from cells of slightly less and more volume with the shape and atoms relaxed, at 0 K", "program": "dft", "known_error": "In our tests of r²SCAN on nine mostly stiff crystals without moments, the gap's dE/d ln V was on average 1.0 eV from the measured one and its dE/dP 7 meV per GPa, though a soft crystal's error per GPa can be many times that."}, "notes": ["The remaining notes are on the crystal's structure and ground state.", "In a wide-gap oxide of Ti, V, Nb, Ta, Mo or W, the gap in r²SCAN is typically 0 to 15% below the measured edge of absorption, by our tests."], "caution": "Some of these results are doubtful; see the notes after them.", "structure": {"cell": {"a": 8.86, "b": 13.758, "c": 6.832, "beta": 92.94}, "sites": [["K", "4e", 0, 0.1459, 0.25], ["K", "8f", 0.2224, 0.3965, 0.2183], ["Nb", "4e", 0, 0.6707, 0.25], ["O", "4e", 0, 0.5438, 0.25], ["H", "4a", 0, 0, 0], ["F", "4e", 0, 0.822, 0.25], ["F", "8f", 0.0341, 0.3128, 0.4691], ["F", "8f", 0.1267, 0.0111, 0.4994], ["F", "8f", 0.2166, 0.3114, 0.8133]], "relaxed_in": "r²SCAN", "starting_structure": "a calculated one from the Materials Project"}, "values": {"gap_slope_with_pressure_meV_per_GPa": -12.4, "gap_slope_with_log_volume_eV": 0.32, "least_direct_gap_slope_with_log_volume_eV": 0.3, "hydrostatic_bulk_modulus_GPa": 26.2}, "ground_state": {"method": "r²SCAN", "program": "dft", "energy_above_hull_meV_per_atom": 16, "band_gap_eV": 4.9, "magnetic_order": "none"}, "notes_on_the_results": {"notes": ["With 2% less and more volume (steps of 0.02 in ln V), and the shape and atoms relaxed, the pressure changes by +0.56 and −0.49 GPa, which is a bulk modulus of 26.2 GPa. Each 1% of volume changes a by 0.20%, b by 0.44% and c by 0.36%, and the angles too.", "The r²SCAN gap changes by −6 meV when squeezed and by +7 meV when stretched, so dE/d ln V is 0.32 eV and dE/dP is −12.4 meV per GPa.", "The least direct gap changes by −6 meV when squeezed and by +6 meV when stretched, so its dE/d ln V is 0.30 eV and its dE/dP is −11.6 meV per GPa.", "Its elastic constants didn't settle whether the structure is mechanically stable, and these results are for it with its symmetry kept.", "A slope of under 1 eV in the volume is within the method's error, so even its sign is unsure."]}, "run_times": {"this_property": ["r²SCAN relaxation in a fixed cell, 9 runs (26 atoms, 96 k-points): from 17 s (2 steps) to 34 s (6 steps) on 16 vCPUs (AMD EPYC), summing to 3.9 min.", "r²SCAN single point with band energies, 3 runs (26 atoms, 24 k-points): from 11 s (bands at 48 k-points) to 13 s (bands at 52 k-points) on 16 vCPUs (AMD EPYC), summing to 37 s.", "Together these used 73 vCPU-minutes."]}}